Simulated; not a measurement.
{"formula": "SrNi2P2", "space_group": "I4/mmm", "property": "surface energy and work function", "of": {"face": "(0 0 1)", "termination": "half a plane of Sr, with P at 1.68 Å beneath it as cut"}, "method": {"name": "r²SCAN on a slab", "program": "dft", "known_error": "In our r²SCAN tests, work functions were 0.2 eV too low on average and up to 0.7 (37 faces of 16 crystals), and five elements' mean surface energies within 21% of measurement; compounds' are untested."}, "notes": ["The surface stress is rough: in our test on one face of a metal, it went from 0.8 to 1.9 N/m with the mesh and the thickness.", "The cut leaves half of one plane on each side, and a face that ends in a whole plane can have very different values.", "The cut breaks 26.5 Sr–P (3.22 Å) bonds per nm², for the two new faces together.", "The slab is bare and stoichiometric. A learned potential (PET-OMat) chose its cut and starting positions, from which r²SCAN relaxed it. A reconstruction may have been missed, and no other thickness was tried."], "structure": {"cell": {"a": 3.888, "c": 11.101}, "sites": [["Sr", "2a", 0, 0, 0], ["Ni", "4d", 0, 0.5, 0.25], ["P", "4e", 0, 0, 0.3485]], "relaxed_in": "r²SCAN", "starting_structure": "a calculated one from the Materials Cloud three-dimensional crystals database, as copied in the data set Massive Atomic Diversity", "slab": {"atoms": 30, "thickness_A": 16.7, "surface_cell": {"a": 5.5, "b": 5.5, "gamma": 90.0}}}, "values": {"surface_energy_J_per_m2": 0.92, "work_function_eV": 1.49, "tensile_surface_stress_averaged_over_directions_N_per_m": 0.9, "outer_atoms_move_out_from_slab_middle_A": {"Sr": -0.36}}, "ground_state": {"method": "r²SCAN", "program": "dft", "energy_above_hull_meV_per_atom": 0, "magnetic_order": "none"}, "notes_on_the_results": {"notes": ["Another cut of this face gives 0.99 J/m², as the mean of its two sides."]}, "run_times": {"this_property": ["The learned potential PET-OMat, first guess at the structure, which DFT may not use (5 atoms): 7 s on 4 vCPUs (Intel Xeon).", "The learned potential PET-OMat, screening and relaxations of candidate slabs, 3 runs (at most 112 atoms): from 33 s (1 face) to 3.2 min (12 faces) on 16 vCPUs, summing to 4.5 min.", "r²SCAN relaxation in a fixed cell, 4 runs (cell with vacuum): from 31 s (20 atoms, 60 k-points, 5 steps) to 1.8 min (30 atoms, 50 k-points, 8 steps) on 16 vCPUs (AMD EPYC), summing to 4.4 min.", "r²SCAN single point, 6 runs: from 21 s (10 atoms, 1,200 k-points) to 89 s (30 atoms, 98 k-points, cell with vacuum) on 16 vCPUs (AMD EPYC), summing to 4.8 min.", "r²SCAN single point, 2 runs (5 atoms): 55 s (3,528 k-points) and 64 s (2,450 k-points) on 4 vCPUs (AMD EPYC).", "Together these used 3.8 vCPU-hours.", "These runs were for 4 cuts of its faces together."]}}